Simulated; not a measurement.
{"formula": "SrMgFe(PO4)2", "space_group": "P-1", "property": "electric field gradients and quadrupole couplings", "method": {"name": "r²SCAN+U (U = 2.5 eV on Fe)", "program": "dft", "known_error": "In our tests on 74 crystals, none a known magnet or with a U, 83 quadrupole couplings lay typically 10% from the measured ones, but small ones can be far off, and in four salts with nearly degenerate d orbitals Fe's Mössbauer splittings were mostly 1.6 to 3 times too large."}, "notes": ["The gradients are for atoms at rest. Vzz is the tensor's principal value of largest size. A coupling is the size of eQVzz/h, for the isotope's tabulated quadrupole moment Q (Stone, IAEA, INDC(NDS)-0833, 2021). A site's number counts its element's sites in the structure's order.", "The gradients are those of the magnetic state, whose order, uneven filling of the orbitals or slight distortion can give a site a gradient or an asymmetry that the structure's symmetry forbids. Where it makes a site's atoms differ, the largest is given. An NQR line leaves out the hyperfine field of that order, which would split it.", "The remaining notes are on the crystal's structure and ground state.", "In our tests on oxides, the gap in r²SCAN with a U missed measured ones by 0.5 eV on average, and was about as often too wide as too narrow.", "r²SCAN+U can choose the wrong magnetic order, or give one to a crystal that really has none."], "caution": "The crystal's structure or ground state is in some doubt; see the notes after the results.", "structure": {"cell": {"a": 5.528, "b": 6.667, "c": 9.347, "alpha": 109.94, "beta": 101.43, "gamma": 98.19}, "sites": [["Sr", "2i", 0.2441, 0.2013, 0.4461], ["Mg", "2i", 0.4978, 0.4084, 0.1498], ["Fe", "2i", 0.1318, 0.8448, 0.0557], ["P", "2i", 0.1123, 0.5774, 0.2671], ["P", "2i", 0.3414, 0.026, 0.8009], ["O", "2i", 0.117, 0.9493, 0.8606], ["O", "2i", 0.1251, 0.416, 0.1039], ["O", "2i", 0.1483, 0.4778, 0.7036], ["O", "2i", 0.1662, 0.8096, 0.2696], ["O", "2i", 0.2486, -0.0025, 0.63], ["O", "2i", 0.3321, 0.5469, 0.3818], ["O", "2i", 0.4577, 0.1138, 0.1825], ["O", "2i", 0.4794, 0.2683, 0.913]], "relaxed_in": "r²SCAN+U (U = 2.5 eV on Fe)", "starting_structure": "a calculated one from the Materials Project"}, "values": {"sites": {"Sr": {"Vzz_1e21_V_per_m2": -7.97, "asymmetry": 0.76, "isotope": "87Sr", "quadrupole_coupling_size_MHz": 58.8, "highest_NQR_line_MHz": 9.32}, "Mg": {"Vzz_1e21_V_per_m2": -2.03, "asymmetry": 0.05, "Vzz_axis": "towards a neighbouring O", "isotope": "25Mg", "quadrupole_coupling_size_MHz": 9.75, "highest_NQR_line_MHz": 2.92}, "Fe": {"Vzz_1e21_V_per_m2": 16.1, "asymmetry": 0.41}, "P1": {"Vzz_1e21_V_per_m2": 2.18, "asymmetry": 0.29}, "P2": {"Vzz_1e21_V_per_m2": -2.53, "asymmetry": 0.29}, "O1": {"Vzz_1e21_V_per_m2": 8.72, "asymmetry": 0.2, "isotope": "17O", "quadrupole_coupling_size_MHz": 5.4, "highest_NQR_line_MHz": 1.61}, "O2": {"Vzz_1e21_V_per_m2": 8.92, "asymmetry": 0.62, "isotope": "17O", "quadrupole_coupling_size_MHz": 5.52, "highest_NQR_line_MHz": 1.56}, "O3": {"Vzz_1e21_V_per_m2": 8.82, "asymmetry": 0.44, "isotope": "17O", "quadrupole_coupling_size_MHz": 5.46, "highest_NQR_line_MHz": 1.58}, "O4": {"Vzz_1e21_V_per_m2": 8.6, "asymmetry": 0.56, "isotope": "17O", "quadrupole_coupling_size_MHz": 5.32, "highest_NQR_line_MHz": 1.51}, "O5": {"Vzz_1e21_V_per_m2": 8.31, "asymmetry": 0.21, "isotope": "17O", "quadrupole_coupling_size_MHz": 5.14, "highest_NQR_line_MHz": 1.53}, "O6": {"Vzz_1e21_V_per_m2": 7.83, "asymmetry": 0.32, "isotope": "17O", "quadrupole_coupling_size_MHz": 4.85, "highest_NQR_line_MHz": 1.43}, "O7": {"Vzz_1e21_V_per_m2": 8.38, "asymmetry": 0.4, "isotope": "17O", "quadrupole_coupling_size_MHz": 5.19, "highest_NQR_line_MHz": 1.51}, "O8": {"Vzz_1e21_V_per_m2": 8.79, "asymmetry": 0.32, "isotope": "17O", "quadrupole_coupling_size_MHz": 5.44, "highest_NQR_line_MHz": 1.6}}}, "ground_state": {"method": "r²SCAN+U", "program": "dft", "energy_above_hull_meV_per_atom": 8, "magnetic_order": "antiferromagnetic"}, "notes_on_the_results": {"notes": ["The remaining notes are on the crystal's structure and ground state.", "The electrons with a U may settle in several states, and this is the lowest that a search found in this cell."]}, "run_times": {"this_property": ["r²SCAN+U single point with electric field gradients (52 atoms, 80 k-points, spin-polarised): 1.8 min on 16 vCPUs (AMD EPYC)."]}}